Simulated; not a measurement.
{"formula": "AgAu5Ge", "space_group": "P4/mmm", "property": "orbital make-up of the electronic states", "method": {"name": "r²SCAN, with Löwdin's projections of the states", "program": "our DFT code", "known_error": "In our tests on 61 crystals, our DFT code and VASP agreed within 0.05 eV on a centre and 1 point on a share nine times in ten, but another choice of orbitals often changes a share by 10 to 60% of itself, and typically moves a centre by 0.1 eV, or by 0.3 for an early metal's d and 0.7 for a metal's p."}, "notes": ["Our DFT code projects the states on free atoms' orbitals, made orthogonal by Löwdin's method, and our own script averages over energy, so counts and shares are approximate.", "A shell's centre is the mean energy of the middle 80% of its filled states, over all its element's atoms, and its marks are the means around their 10% and 90% points. Its count includes its share of the bonds, so a formally empty shell has one too.", "Energies are from the Fermi level, and states are counted down to −12 eV, or −17 for Ge 4s and Ge 4p. A shell may have gaps between its marks, so its centre is a mean and needn't be a level. Weight in a distant band can pull a mark far out, and the centre too.", "Densities of states are of both spins, and are converged to about 5%, except beside narrow peaks and in dips. Those at the Fermi level are averaged over about 0.1 eV, so beside a steep edge they take in its tail.", "These states are calculated without spin–orbit coupling, which would split Au 5d."], "caution": "Some of these results are doubtful; see the notes after them.", "structure": {"cell": {"a": 4.286, "c": 6.946}, "sites": [["Ag", "1a", 0, 0, 0], ["Au", "1c", 0.5, 0.5, 0], ["Au", "4i", 0, 0.5, 0.281], ["Ge", "1d", 0.5, 0.5, 0.5]], "relaxed_in": "r²SCAN", "starting_structure": "a calculated one from the Alexandria database"}, "values": {"filled_shells": {"Ag 4d": {"electrons_per_atom": 9.9, "centre_eV": -4.45, "lower_mark_eV": -6.1, "upper_mark_eV": -2.9}, "Au 5d": {"electrons_per_atom": 9.7, "centre_eV": -4.54, "lower_mark_eV": -6.3, "upper_mark_eV": -2.8}, "Ge 4s": {"electrons_per_atom": 1.6, "centre_eV": -9.23, "lower_mark_eV": -11.3, "upper_mark_eV": -1.7}, "Ge 4p": {"electrons_per_atom": 3.1, "centre_eV": -4.52, "lower_mark_eV": -7.4, "upper_mark_eV": -0.7}}, "states_at_the_fermi_level_per_eV_per_atom": 0.28, "mean_states_per_eV_per_atom_in_ranges_from_the_fermi_level": {"−1.5 to 0 eV": 0.32, "−0.3 to 0 eV": 0.3, "0 to 0.3 eV": 0.29, "0 to 1.5 eV": 0.28}, "shares_at_the_fermi_level_percent": {"Au 5d": 23, "Ge 4p": 20, "Ge 4s": 6, "Ag 4d": 2, "the rest": 49}, "states_at_the_fermi_level_per_eV_per_atom_of_its_element": {"Ag 4d": 0.039, "Au 5d": 0.091, "Ge 4s": 0.11, "Ge 4p": 0.39}}, "ground_state": {"method": "r²SCAN", "program": "our DFT code", "energy_above_hull_meV_per_atom": 55, "magnetic_order": "none"}, "notes_on_the_results": {"notes": ["Within 1.5 eV of the Fermi level the density of states, per eV and atom and averaged over about 0.1 eV, is highest (0.42) at −1.30 eV. Within 1.5 eV of the Fermi level it is lowest (0.25) at the upper end of that range.", "The rest of the states lies in shells that aren't named, such as most elements' outer s, or in no orbital, as between the atoms. At the Fermi level it is so large that the named shells are a poor description. Most metals' empty p shells aren't projected on, so their neighbours' counts and shares take in part of that weight."]}, "run_times": {"this_property": ["Our DFT code, r²SCAN single point with density of states (7 atoms, 320 k-points, 2,250-point k-mesh for the density of states): 33 s on 4 vCPUs (AMD EPYC)."]}}